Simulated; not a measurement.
{"formula": "ScRh5Ga4", "space_group": "P4/mmm", "property": "orbital make-up of the electronic states", "method": {"name": "r²SCAN, with Löwdin's projections of the states", "program": "our DFT code", "known_error": "In our tests on 61 crystals, our DFT code and VASP agreed within 0.05 eV on a centre and 1 point on a share nine times in ten, but another choice of orbitals often changes a share by 10 to 60% of itself, and typically moves a centre by 0.1 eV, or by 0.3 for an early metal's d and 0.7 for a metal's p."}, "notes": ["Our DFT code projects the states on free atoms' orbitals, made orthogonal by Löwdin's method, and our own script averages over energy, so counts and shares are approximate.", "A shell's centre is the mean energy of the middle 80% of its filled states, over all its element's atoms, and its marks are the means around their 10% and 90% points. Its count includes its share of the bonds, so a formally empty shell has one too.", "Energies are from the Fermi level, and states are counted down to −12 eV, or −17 for Sc 3d, Ga 4s and Ga 4p. A shell may have gaps between its marks, so its centre is a mean and needn't be a level. Weight in a distant band can pull a mark far out, and the centre too.", "Densities of states are of both spins, and are converged to about 5%, except beside narrow peaks and in dips. Those at the Fermi level are averaged over about 0.1 eV, so beside a steep edge they take in its tail.", "The rest of the states lies in shells that aren't named, such as most elements' outer s, or in no orbital, as between the atoms. Most metals' empty p shells aren't projected on, so their neighbours' counts and shares take in part of that weight.", "The d shell of Sc is wide enough to take in part of the neighbours' states, so its weight in the filled states and at the Fermi level can be too high."], "structure": {"cell": {"a": 3.053, "c": 15.124}, "sites": [["Sc", "1a", 0, 0, 0], ["Rh", "1d", 0.5, 0.5, 0.5], ["Rh", "2h", 0.5, 0.5, 0.1103], ["Rh", "2h", 0.5, 0.5, 0.3048], ["Ga", "2g", 0, 0, 0.2054], ["Ga", "2g", 0, 0, 0.402]], "relaxed_in": "r²SCAN", "starting_structure": "a calculated one from the Alexandria database"}, "values": {"filled_shells": {"Sc 3d": {"electrons_per_atom": 1.8, "centre_eV": -3.08, "lower_mark_eV": -4.9, "upper_mark_eV": -1.0}, "Rh 4d": {"electrons_per_atom": 8.4, "centre_eV": -3.19, "lower_mark_eV": -5.4, "upper_mark_eV": -1.6}, "Ga 4s": {"electrons_per_atom": 1.0, "centre_eV": -8.13, "lower_mark_eV": -10.2, "upper_mark_eV": -4.4}, "Ga 4p": {"electrons_per_atom": 2.1, "centre_eV": -4.73, "lower_mark_eV": -8.6, "upper_mark_eV": -1.7}}, "states_at_the_fermi_level_per_eV_per_atom": 0.36, "mean_states_per_eV_per_atom_in_ranges_from_the_fermi_level": {"−1.5 to 0 eV": 0.26, "−0.3 to 0 eV": 0.24, "0 to 0.3 eV": 0.56, "0 to 1.5 eV": 0.54}, "shares_at_the_fermi_level_percent": {"Rh 4d": 60, "Ga 4p": 19, "Sc 3d": 8, "Ga 4s": 6, "the rest": 6}, "states_at_the_fermi_level_per_eV_per_atom_of_its_element": {"Sc 3d": 0.27, "Rh 4d": 0.44, "Ga 4s": 0.058, "Ga 4p": 0.18}}, "ground_state": {"method": "r²SCAN", "program": "our DFT code", "energy_above_hull_meV_per_atom": 63, "magnetic_order": "none"}, "notes_on_the_results": {"notes": ["Within 1.5 eV of the Fermi level the density of states, per eV and atom and averaged over about 0.1 eV, is highest (0.70) at +0.35 eV. Within 1.5 eV of the Fermi level it is lowest (0.18) at −0.45 eV."]}, "run_times": {"this_property": ["Our DFT code, r²SCAN single point with density of states (10 atoms, 432 k-points, 2,205-point k-mesh for the density of states): 14 s on 16 vCPUs (AMD EPYC)."]}}